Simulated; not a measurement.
{"formula": "Au(NO2)(NO3)4", "space_group": "P2_1/c", "property": "refractive index and optical absorption", "method": {"name": "r²SCAN+rVV10 by independent particles, moved to HSE06's gap, without excitons, local fields, phonons or spin–orbit coupling", "program": "dft", "known_error": "In our tests on three crystals of molecules or rare-gas atoms the refractive index was 6 to 9% too high, partly because their relaxed cells are denser than the measured ones."}, "notes": ["Local fields, which are strong in a molecule or a molecular ion, would lower the index most along its bonds, and can halve the birefringence. If p, d or f levels of Au form a band edge, spin–orbit coupling mixes them, which can brighten a weak or forbidden transition, though not one that parity forbids.", "If this gap lies between the filled and the empty d levels of Au, excitations within that shell can absorb light far below it.", "The onsets rest on HSE06's gap, which is too narrow in such crystals, and leave out excitons, which lower a real edge and so take back much of that error, or reverse it. In our two tests, that gap lay 0.3 and 0.4 eV above the measured edge of absorption.", "Coordinates of k are in the reciprocal axes of the conventional cell.", "The remaining notes are on the crystal's structure and ground state.", "In a crystal of molecules, the gap in r²SCAN+rVV10 was typically 35 to 45% narrower than by G₀W₀ in our tests."], "structure": {"cell": {"a": 7.576, "b": 7.982, "c": 9.158, "beta": 118.59}, "sites": [["Au", "2a", 0, 0, 0], ["N", "2d", 0.5, 0, 0.5], ["N", "4e", 0.1372, 0.0707, 0.767], ["N", "4e", 0.3094, 0.744, 0.6426], ["O", "4e", 0.0233, 0.5447, 0.1967], ["O", "4e", 0.1758, 0.1124, 0.9223], ["O", "4e", 0.2269, 0.1562, 0.714], ["O", "4e", 0.2375, 0.6118, 0.689], ["O", "4e", 0.2477, 0.7317, 0.9946], ["O", "4e", 0.3879, 0.0983, 0.4862], ["O", "4e", 0.4333, 0.6726, 0.2562]], "relaxed_in": "r²SCAN+rVV10", "starting_structure": "a calculated one from the Open Quantum Materials Database"}, "values": {"refractive_index_at_long_wavelengths": 1.83, "electronic_permittivity": 3.36, "refractive_index_at_589_nm": 1.89, "refractive_index_at_589_nm_by_polarisation": {"along b": 1.84, "at 47° from a": 1.86, "at 19° from c": 1.98}, "birefringence_at_long_wavelengths": 0.106, "birefringence_at_589_nm": 0.137, "abbe_number": 17, "onset_of_direct_absorption_at_1_per_μm_eV": 3.79, "onset_above_band_gap_eV": 0.02, "onset_of_direct_absorption_at_10_per_μm_eV": 3.83, "direct_absorption_at_589_nm_per_μm": 0, "efficiency_of_an_ideal_solar_cell_0.5_μm_thick_by_direct_absorption_percent": 0.3}, "ground_state": {"method": "r²SCAN+rVV10", "program": "dft", "energy_above_hull_meV_per_atom": 0, "magnetic_order": "none"}, "notes_on_the_results": {"notes": ["Every transition is moved up by 1.37 eV, which makes the least direct gap 3.79 eV, as in HSE06. The band gap in HSE06 is 3.77 eV, and without phonons nothing is absorbed between the two.", "The transition across r²SCAN+rVV10's least direct gap, at the zone-boundary point k = (0.5, 0, 0), is forbidden or nearly so: its Kane energy 2|p|²/m is under 0.01 eV. The first transition at that point whose mean Kane energy is 1 eV or more lies 2.53 eV higher. But absorption is strong just above that gap, so the transition across the least direct gap doesn't describe the edge.", "The polarisations' onsets lie close together: their spread, from where one reaches 1 per μm to where all do, is 0.01 eV.", "Up to 11 eV, the mean ε₂, smoothed by 0.1 eV, has 5 peaks, of which the lowest in energy and the most prominent are 3.5 at 4.2 eV, 1.3 at 5.3 eV, 8.4 at 7.2 eV and 6.5 at 9.3 eV."]}, "run_times": {"this_property": ["HSE06 single point with band energies (40 atoms, 3×3×3 k-mesh, bands at 7 k-points): 41 s on 16 vCPUs (AMD EPYC).", "r²SCAN+rVV10 single point with independent-particle optics (40 atoms, 36 k-points, 237 bands, k·p interpolation between the k-points): 21 s on 16 vCPUs (AMD EPYC).", "r²SCAN+rVV10 single point with independent-particle optics (40 atoms, 36 k-points, 1 k-point for the optics, 55 empty bands): 20 s on 16 vCPUs (AMD EPYC).", "Together these used 22 vCPU-minutes."]}}